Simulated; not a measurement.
{"material": "Ni2Al3", "structure_type": "D513", "space_group": "P-3m1 (164)", "method": "Plane-wave PAW DFT, on a perfect, fully ordered crystal. r²SCAN, PBEsol and RPBE each relaxed it at 0 K within its space group, and searched its primitive cell for a lower electronic or magnetic state. Each keeps its own lattice. The main method is r²SCAN, whose lattice and moments any further method takes, with no such search. Spin–orbit coupling is left out unless it's named. Each film or square line is a flawless single crystal at 295 K, with the bulk's bands, and with walls that are assumed to scatter every electron diffusely. Grain boundaries, liners, surface states and confinement are left out, so the narrowest widths only show that model's limit. It's solved in the relaxation-time approximation, in which each state takes the transport time of the nearest patch of the Fermi surface in the bulk's full Boltzmann solution for scattering by phonons. A mean is over 192 evenly spread orientations, as for long grains in series.", "lab_check": "This model passed its lab check on elemental metals' films. With diffuse faces the main method differed from 16 measured rises in resistivity of thin single-crystal films, of 6 elemental metals and nearly all from one laboratory, by 39% on average (12 too low), where our limit for passing is 50%, and gave about half of the one magnet's. It differed from 12 less certain values by a factor of 1.5 on average. An earlier study of this model missed a stricter limit on more films. Lines are unchecked. No compound has a firm check.", "conventional_cell_by_method": {"r²SCAN": {"a_A": 4.0061, "c_A": 4.8662}, "PBEsol": {"a_A": 4.0016, "c_A": 4.862}, "RPBE": {"a_A": 4.0734, "c_A": 4.9448}}, "primitive_cell_in_r²SCAN": {"vectors_A": [[4.0061, 0.0, 0.0], [-2.0031, 3.4694, 0.0], [0.0, 0.0, 4.8662]], "fractional_sites": [["Al", 0.0, 0.0, 0.0], ["Al", 0.3333, 0.6667, 0.6483], ["Al", 0.6667, 0.3333, 0.3517], ["Ni", 0.3333, 0.6667, 0.1461], ["Ni", 0.6667, 0.3333, 0.8539]]}, "largest_difference_from_a_fuller_solution_on_the_Cartesian_axes_at_5_to_20_nm_percent": {"r²SCAN": 0.8, "PBEsol": 0.8, "RPBE": 0.9}, "widths_nm": [2, 3, 4, 5, 7, 10, 15, 20, 30, 50], "mean_resistivity_uohm_cm": {"r²SCAN": {"bulk": 5.07, "film": [33.6, 25.4, 21.0, 18.2, 14.9, 12.2, 10.0, 8.83, 7.59, 6.55], "line": [79.8, 55.3, 43.0, 35.5, 27.0, 20.5, 15.3, 12.7, 10.1, 8.01]}, "PBEsol": {"bulk": 5.24, "film": [32.4, 24.5, 20.4, 17.7, 14.6, 12.0, 9.9, 8.78, 7.6, 6.63], "line": [75.0, 52.2, 40.7, 33.7, 25.7, 19.6, 14.8, 12.4, 9.95, 7.98]}, "RPBE": {"bulk": 5.89, "film": [34.3, 26.1, 21.7, 19.0, 15.6, 13.0, 10.7, 9.55, 8.33, 7.31], "line": [78.2, 54.5, 42.6, 35.4, 27.1, 20.8, 15.8, 13.3, 10.7, 8.71]}}, "least_and_most_of_the_orientations_tried_in_r²SCAN_uohm_cm": {"film": {"5 nm": [11.9, 27.3], "10 nm": [8.54, 17.4], "20 nm": [6.57, 11.9]}, "line": {"5 nm": [24.5, 48.5], "10 nm": [14.8, 27.2], "20 nm": [9.6, 16.4]}}, "by_top_face_in_r²SCAN_uohm_cm": {"(0001), with the current along [11-20]": {"film": {"5 nm": 13.4, "10 nm": 9.17, "20 nm": 6.8}, "line": {"5 nm": 26.2, "10 nm": 15.5, "20 nm": 9.95}}, "(0001), with the current at right angles to [11-20]": {"film": {"5 nm": 13.4, "10 nm": 9.17, "20 nm": 6.8}, "line": {"5 nm": 25.3, "10 nm": 15.0, "20 nm": 9.65}}, "(10-10), with the current along [-12-10]": {"film": {"5 nm": 15.8, "10 nm": 10.6, "20 nm": 7.66}, "line": {"5 nm": 26.2, "10 nm": 15.5, "20 nm": 9.95}}, "(10-10), with the current at right angles to [-12-10]": {"film": {"5 nm": 18.3, "10 nm": 13.2, "20 nm": 10.1}, "line": {"5 nm": 28.3, "10 nm": 18.9, "20 nm": 13.2}}, "(11-20), with the current along [0001]": {"film": {"5 nm": 16.8, "10 nm": 12.6, "20 nm": 9.93}, "line": {"5 nm": 28.3, "10 nm": 18.9, "20 nm": 13.2}}, "(11-20), with the current at right angles to [0001]": {"film": {"5 nm": 13.3, "10 nm": 9.49, "20 nm": 7.15}, "line": {"5 nm": 25.3, "10 nm": 15.0, "20 nm": 9.65}}, "(10-11), with the current along [-12-10]": {"film": {"5 nm": 14.9, "10 nm": 10.1, "20 nm": 7.4}, "line": {"5 nm": 26.1, "10 nm": 15.5, "20 nm": 9.91}}, "(10-11), with the current at right angles to [-12-10]": {"film": {"5 nm": 27.2, "10 nm": 17.2, "20 nm": 11.7}, "line": {"5 nm": 48.0, "10 nm": 26.8, "20 nm": 16.1}}}, "mean_resistivity_of_a_10_nm_line": {"range_across_methods_as_percent_of_their_mean": 5.7, "over_copper's_in_the_same_functional": {"r²SCAN": 2.52, "PBEsol": 2.44, "RPBE": 2.39}}, "mean_resistivity_of_a_5_nm_line": {"range_across_methods_as_percent_of_their_mean": 5.3, "over_copper's_in_the_same_functional": {"r²SCAN": 2.45, "PBEsol": 2.35, "RPBE": 2.29}}, "run_times": ["r²SCAN relaxation of the crystal, with a search for lower electronic states, in the DFT code (5 atoms): 76 s on 16 vCPUs (AMD EPYC).", "PBEsol relaxation of the crystal, with a search for lower electronic states, in the DFT code (5 atoms): 31 s on 32 vCPUs (AMD EPYC).", "RPBE relaxation of the crystal, with a search for lower electronic states, in the DFT code (5 atoms): 37 s on 32 vCPUs (AMD EPYC).", "r²SCAN phonons and phonon-limited resistivity, in the DFT code (5 atoms): 505 s on 32 vCPUs (AMD EPYC).", "PBEsol phonons and phonon-limited resistivity, in the DFT code (5 atoms): 354 s on 32 vCPUs (AMD EPYC).", "RPBE phonons and phonon-limited resistivity, in the DFT code (5 atoms): 287 s on 32 vCPUs (AMD EPYC)."]}